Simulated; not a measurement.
{"formula": "C8H10MnN12", "space_group": "P-1", "property": "phonon spectrum", "method": {"name": "harmonic phonons by finite displacements in r²SCAN+rVV10", "program": "The DFT code for the forces and phonopy 4.13 for the interpolation, with our own scripts for the force constants and sums", "known_error": "In our tests of r²SCAN on magnetic insulators, mostly with a U, the highest optical frequency at Γ, without any longitudinal shift, was typically 1% from the measured one and at worst 35% (17 crystals), and the entropy, which lacks the spins' part, up to 22% too low (4)."}, "notes": ["The force constants are from frozen waves at 8 distinct wavevectors, on a superlattice that is at least 6 Å across.", "The LO–TO splitting is from Born charges and ε∞ found by perturbation theory with PBEsol+U, on the crystal as relaxed in PBEsol+U, with a U of 3.9 eV on Mn, so the longitudinal modes and the highest frequency are less sure than the rest.", "The optical frequencies at Γ are without the shift of the longitudinal modes.", "The sums over the modes are given whether or not the crystal survives to each temperature, and leave out anharmonicity, thermal expansion and the spins' part.", "An instability between the calculated wavevectors could be missed, as could a weak one to a uniform strain.", "The Debye temperature is that of a Debye spectrum with the same mean frequency, and can lie far from the usual one, which rests on the sound waves.", "Wavevectors q are in the reciprocal axes of the conventional cell.", "The remaining notes are on the crystal's structure and ground state.", "r²SCAN makes azides too stable beside N₂. So an azide can seem stable though the real one would release energy by giving off N₂.", "Without a U, the gap in r²SCAN+rVV10 of a compound with moments on an open d shell can be several times too narrow.", "r²SCAN+rVV10 can choose the wrong magnetic order, or give one to a crystal that really has none."], "caution": "Some of these results are doubtful; see the notes after them.", "values": {"has_imaginary_modes": null, "highest_frequency_cm-1": 3546, "optical_frequencies_at_gamma_cm-1": [40, 58, 74, 80, 89, 94, 102, 105, 117, 124, 137, 139, 150, 158, 178, 189, 198, 207, 221, 224, 230, 243, 246, 261, 427, 430, 435, 463, 544, 549, 579, 579, 608, 611, 621, 621, 632, 633, 670, 673, 719, 737, 761, 772, 823, 825, 892, 893, 916, 916, 954, 961, 1035, 1035, 1086, 1091, 1119, 1119, 1208, 1210, 1304, 1307, 1351, 1352, 1355, 1357, 1380, 1383, 1471, 1482, 1512, 1517, 1556, 1567, 1624, 1630, 1678, 1681, 2165, 2180, 3126, 3129, 3198, 3198, 3204, 3204, 3236, 3277, 3522, 3526], "highest_longitudinal_frequency_at_gamma_cm-1": 3546, "frequencies_at_zone_boundary_cm-1": {"q = (0, 0, 1/2)": [11, 27, 31, 58, 58, 80, 82, 86, 95, 98, 109, 116, 123, 124, 143, 150, 154, 165, 185, 207, 210, 225, 228, 232, 246, 249, 266, 428, 430, 435, 467, 545, 548, 579, 579, 608, 611, 620, 622, 632, 633, 668, 675, 719, 739, 762, 773, 824, 825, 891, 894, 915, 916, 954, 961, 1035, 1038, 1088, 1090, 1119, 1119, 1207, 1211, 1304, 1308, 1351, 1352, 1357, 1357, 1380, 1383, 1471, 1482, 1512, 1517, 1556, 1567, 1624, 1631, 1679, 1681, 2178, 2180, 3126, 3129, 3198, 3198, 3204, 3204, 3236, 3299, 3526, 3530], "q = (0, 1/2, 1/2)": [23, 34, 42, 59, 62, 63, 72, 73, 84, 87, 101, 115, 115, 137, 138, 150, 166, 179, 195, 198, 207, 221, 225, 234, 247, 252, 267, 428, 430, 435, 460, 548, 550, 584, 588, 612, 616, 623, 625, 632, 633, 671, 673, 721, 746, 763, 776, 822, 823, 892, 894, 915, 916, 955, 961, 1033, 1036, 1087, 1089, 1122, 1124, 1201, 1209, 1305, 1306, 1348, 1353, 1355, 1359, 1379, 1382, 1478, 1489, 1515, 1516, 1557, 1570, 1624, 1633, 1681, 1684, 2164, 2207, 3127, 3129, 3198, 3198, 3204, 3204, 3236, 3274, 3523, 3531], "q = (0, 1/2, 0)": [26, 36, 44, 57, 65, 73, 76, 83, 90, 96, 101, 109, 116, 117, 142, 146, 150, 173, 194, 207, 211, 226, 229, 232, 246, 253, 268, 427, 430, 433, 460, 548, 549, 584, 589, 611, 616, 623, 627, 632, 633, 669, 675, 721, 748, 763, 776, 822, 823, 893, 893, 915, 916, 955, 961, 1033, 1036, 1087, 1089, 1122, 1123, 1203, 1207, 1305, 1306, 1349, 1350, 1357, 1359, 1378, 1382, 1480, 1488, 1514, 1517, 1556, 1572, 1627, 1630, 1681, 1685, 2166, 2201, 3127, 3129, 3198, 3198, 3204, 3204, 3236, 3277, 3524, 3527], "q = (1/2, 1/2, 1/2)": [51, 62, 89, 89, 96, 114, 132, 137, 139, 141, 143, 148, 150, 158, 158, 170, 174, 178, 180, 203, 206, 220, 230, 238, 256, 282, 308, 431, 440, 440, 457, 553, 556, 584, 594, 615, 616, 643, 644, 644, 645, 667, 670, 751, 755, 769, 799, 829, 833, 889, 891, 920, 923, 958, 967, 1032, 1034, 1085, 1087, 1119, 1119, 1201, 1205, 1298, 1300, 1348, 1350, 1354, 1355, 1376, 1378, 1469, 1479, 1511, 1516, 1551, 1559, 1622, 1624, 1663, 1672, 2118, 2118, 3126, 3127, 3198, 3198, 3204, 3204, 3235, 3256, 3522, 3523], "q = (1/2, 0, 1/2)": [59, 85, 88, 92, 103, 109, 115, 131, 135, 145, 148, 150, 152, 155, 156, 163, 172, 173, 184, 203, 217, 217, 227, 236, 260, 284, 306, 431, 438, 444, 457, 552, 555, 581, 590, 616, 616, 643, 643, 645, 645, 667, 670, 748, 753, 769, 801, 830, 834, 889, 890, 919, 921, 958, 967, 1032, 1034, 1085, 1087, 1117, 1118, 1203, 1208, 1298, 1300, 1346, 1351, 1352, 1357, 1378, 1380, 1465, 1475, 1512, 1515, 1549, 1558, 1622, 1626, 1661, 1672, 2116, 2120, 3126, 3127, 3198, 3198, 3204, 3204, 3235, 3257, 3522, 3523], "q = (1/2, 0, 0)": [68, 72, 72, 94, 96, 114, 128, 133, 133, 139, 146, 150, 150, 161, 165, 169, 172, 179, 180, 199, 207, 219, 228, 235, 260, 284, 307, 431, 439, 443, 456, 550, 557, 581, 590, 616, 616, 643, 643, 645, 645, 668, 669, 749, 754, 767, 801, 831, 834, 889, 891, 919, 921, 958, 967, 1032, 1034, 1086, 1086, 1117, 1118, 1203, 1208, 1298, 1300, 1348, 1348, 1355, 1356, 1378, 1380, 1465, 1475, 1512, 1515, 1549, 1558, 1622, 1626, 1662, 1672, 2116, 2120, 3126, 3127, 3198, 3198, 3204, 3204, 3235, 3257, 3522, 3523], "q = (1/2, 1/2, 0)": [71, 72, 73, 91, 102, 114, 127, 133, 139, 143, 144, 147, 152, 153, 158, 164, 170, 172, 185, 205, 216, 217, 230, 239, 256, 283, 307, 431, 440, 441, 456, 554, 555, 585, 593, 615, 616, 643, 644, 644, 645, 666, 671, 751, 755, 769, 799, 829, 833, 888, 891, 919, 923, 958, 967, 1032, 1034, 1085, 1087, 1119, 1119, 1201, 1205, 1298, 1300, 1348, 1351, 1353, 1356, 1376, 1378, 1469, 1479, 1511, 1516, 1551, 1559, 1621, 1625, 1663, 1672, 2118, 2118, 3126, 3127, 3198, 3198, 3204, 3204, 3235, 3256, 3522, 3523]}, "dispersion_cm-1": {"(ζ, 0, 0)": {"ζ = 0": [0, 0, 0, 40, 58, 74, 81, 90, 94, 102, 105, 117, 126, 138, 139, 150, 158, "…", 3204, 3236, 3277, 3525, 3526], "ζ = 1/4*": [36, 51, 76, 85, 87, 94, 98, 101, 120, 124, 129, 136, 139, 145, 157, "…", 3204, 3234, 3264, 3520, 3525], "ζ = 1/2": [68, 72, 72, 94, 96, 114, 128, 133, 133, 139, 146, 150, 150, 161, 165, "…", 3204, 3235, 3257, 3522, 3523]}, "(0, ζ, 0)": {"ζ = 0": [0, 0, 0, 40, 58, 74, 80, 90, 94, 102, 105, 117, 124, 137, 139, 150, 158, "…", 3204, 3236, 3291, 3526, 3527], "ζ = 1/4*": [16, 21, 42, 43, 64, 67, 75, 85, 94, 100, 103, 115, 120, 129, 141, "…", 3204, 3236, 3284, 3525, 3527], "ζ = 1/2": [26, 36, 44, 57, 65, 73, 76, 83, 90, 96, 101, 109, 116, 117, 142, "…", 3204, 3236, 3277, 3524, 3527]}, "(0, 0, ζ)": {"ζ = 0": [0, 0, 0, 40, 58, 74, 80, 89, 94, 102, 107, 117, 125, 138, 139, 150, 160, "…", 3204, 3236, 3306, 3526, 3537], "ζ = 1/4*": [6, 20, 32, 40, 66, 68, 83, 86, 95, 100, 110, 117, 125, 131, 142, "…", 3204, 3235, 3303, 3526, 3534], "ζ = 1/2": [11, 27, 31, 58, 58, 80, 82, 86, 95, 98, 109, 117, 123, 124, 143, "…", 3204, 3236, 3299, 3527, 3530]}}, "density_of_states": {"bin_width_cm-1": 200, "percent_of_modes": [21, 8, 9, 13, 9, 6, 11, 6, 4, 0, 2, 0, 0, 0, 0, 4, 4, 2]}, "mean_frequency_cm-1": 1030, "mean_frequency_by_element_cm-1": {"Mn": 175, "C": 876, "N": 654, "H": 1689}, "debye_temperature_of_the_mean_frequency_K": 1976, "widest_gap_cm-1": 919, "branch_groups": [{"branches": 27, "range_cm-1": [0, 308], "kinetic_energy_percent": {"N": 61, "C": 23, "Mn": 11}}, {"branches": 3, "range_cm-1": [427, 444], "kinetic_energy_percent": {"N": 50, "C": 29, "H": 20}}, {"branches": 1, "range_cm-1": [456, 469], "kinetic_energy_percent": {"N": 52, "H": 25, "C": 23}}, {"branches": 2, "range_cm-1": [544, 557], "kinetic_energy_percent": {"C": 56, "N": 26, "H": 17}}, {"branches": 2, "range_cm-1": [579, 594], "kinetic_energy_percent": {"N": 45, "C": 40, "H": 15}}, {"branches": 6, "range_cm-1": [608, 646], "kinetic_energy_percent": {"N": 69, "H": 28}}, {"branches": 2, "range_cm-1": [666, 675], "kinetic_energy_percent": {"N": 51, "C": 43}}, {"branches": 2, "range_cm-1": [719, 755], "kinetic_energy_percent": {"H": 75, "C": 14, "N": 11}}, {"branches": 2, "range_cm-1": [761, 801], "kinetic_energy_percent": {"H": 45, "C": 32, "N": 23}}, {"branches": 2, "range_cm-1": [822, 834], "kinetic_energy_percent": {"H": 67, "C": 30}}, {"branches": 2, "range_cm-1": [888, 894], "kinetic_energy_percent": {"C": 46, "N": 44}}, {"branches": 2, "range_cm-1": [915, 923], "kinetic_energy_percent": {"H": 62, "C": 37}}, {"branches": 2, "range_cm-1": [954, 967], "kinetic_energy_percent": {"H": 72, "C": 28}}, {"branches": 2, "range_cm-1": [1032, 1038], "kinetic_energy_percent": {"C": 46, "N": 44}}, {"branches": 2, "range_cm-1": [1085, 1092], "kinetic_energy_percent": {"C": 38, "H": 36, "N": 26}}, {"branches": 2, "range_cm-1": [1117, 1124], "kinetic_energy_percent": {"H": 55, "C": 35, "N": 11}}, {"branches": 2, "range_cm-1": [1201, 1211], "kinetic_energy_percent": {"H": 73, "C": 21}}, {"branches": 2, "range_cm-1": [1298, 1309], "kinetic_energy_percent": {"N": 42, "C": 40, "H": 18}}, {"branches": 4, "range_cm-1": [1345, 1359], "kinetic_energy_percent": {"N": 57, "H": 35}}, {"branches": 2, "range_cm-1": [1376, 1384], "kinetic_energy_percent": {"H": 48, "C": 43}}, {"branches": 2, "range_cm-1": [1465, 1489], "kinetic_energy_percent": {"C": 46, "H": 28, "N": 26}}, {"branches": 2, "range_cm-1": [1511, 1517], "kinetic_energy_percent": {"C": 52, "H": 30, "N": 18}}, {"branches": 2, "range_cm-1": [1549, 1572], "kinetic_energy_percent": {"C": 60, "N": 27, "H": 13}}, {"branches": 2, "range_cm-1": [1621, 1633], "kinetic_energy_percent": {"C": 69, "H": 18, "N": 13}}, {"branches": 2, "range_cm-1": [1661, 1686], "kinetic_energy_percent": {"H": 75, "N": 15}}, {"branches": 2, "range_cm-1": [2116, 2207], "kinetic_energy_percent": {"N": 100}}, {"branches": 2, "range_cm-1": [3126, 3129], "kinetic_energy_percent": {"H": 92}}, {"branches": 4, "range_cm-1": [3198, 3204], "kinetic_energy_percent": {"H": 92}}, {"branches": 1, "range_cm-1": [3232, 3236], "kinetic_energy_percent": {"H": 94}}, {"branches": 1, "range_cm-1": [3256, 3318], "kinetic_energy_percent": {"H": 94}}, {"branches": 2, "range_cm-1": [3518, 3546], "kinetic_energy_percent": {"H": 92}}], "zero_point_energy_meV_per_atom": 191.5, "vibrational_free_energy_meV_per_atom": {"50 K": 191, "100 K": 190, "200 K": 184, "298 K": 173, "600 K": 120, "1000 K": 11}, "vibrational_entropy_J_per_K_mol_atoms": {"50 K": 1.3, "100 K": 3.8, "200 K": 8.3, "298 K": 12.0, "600 K": 21.4, "1000 K": 30.8}, "isochoric_heat_capacity_J_per_K_mol_atoms": {"50 K": 2.4, "100 K": 5.0, "200 K": 8.1, "298 K": 10.7, "600 K": 16.4, "1000 K": 20.0}, "isochoric_specific_heat_at_298_K_J_per_g_K": 1.01, "mean_on_site_force_constant_N_per_m": {"Mn": 119, "C": 818, "N": 684, "H": 242}, "rms_displacement_along_one_axis_at_298_K_Å": null, "rms_displacement_along_one_axis_at_0_K_Å": null, "rms_displacement_by_axis_at_298_K_Å": null}, "structure": {"cell": {"a": 3.43, "b": 7.633, "c": 12.36, "alpha": 102.11, "beta": 97.06, "gamma": 97.99}, "sites": [["Mn", "1a", 0, 0, 0], ["C", "2i", 0.0245, 0.2989, 0.2138], ["C", "2i", 0.0487, 0.3871, 0.3281], ["C", "2i", 0.1853, 0.0431, 0.265], ["C", "2i", 0.2115, 0.1305, 0.376], ["N", "2i", 0.02, 0.4411, 0.6434], ["N", "2i", 0.0908, 0.1308, 0.1838], ["N", "2i", 0.1444, 0.3001, 0.4088], ["N", "2i", 0.4597, 0.8297, 0.0286], ["N", "2i", 0.4654, 0.3858, 0.8628], ["N", "2i", 0.4952, 0.7194, 0.0837], ["H", "2i", 0.0549, 0.6317, 0.8515], ["H", "2i", 0.07, 0.3938, 0.5632], ["H", "2i", 0.1601, 0.3931, 0.7053], ["H", "2i", 0.2396, 0.9051, 0.2404], ["H", "2i", 0.2883, 0.061, 0.4419]], "relaxed_in": "r²SCAN+rVV10", "starting_structure": "a measured one from the Crystallography Open Database"}, "ground_state": {"method": "r²SCAN+rVV10", "program": "dft", "energy_above_hull_meV_per_atom": 242, "magnetic_order": "ferromagnetic", "kind_of_order_is_decided_in_this_method": false}, "notes_on_the_results": {"notes": ["No mode is imaginary at the wavevectors that were calculated. Between them the interpolation dips to 13i cm⁻¹ in a few modes, which is probably its own error. Calculated directly at q = (1/8, 1/8, −1/8), where it gave 6i, the lowest mode is 17 cm⁻¹.", "The mode of 11 cm⁻¹ at q = (0, 0, 1/2) is within the calculation's noise of zero, and so might be imaginary.", "The zone's boundary is listed only where a wave doubles the cell. The softest mode there has 52% of its kinetic energy on N, 26% on Mn and 20% on C.", "The displacements are unsettled and may be far off, and the sums at 50 to 200 K are less sure than the rest, since they rest on the longest waves, which the interpolation makes too soft.", "The forces are those of its calculated ferromagnetic order at 0 K.", "The dispersion's lines are in the reciprocal axes of the conventional cell, and run from Γ up to the wave that doubles the primitive cell. A point with * is interpolated, which is least sure for the lowest branches, and can make a real mode imaginary. At ζ = 0 the longitudinal modes have their shift for that direction. On a superlattice under 10 Å across, a low mode with * can be off by half or more, as one was in our test of HfVGe. Here the interpolation may well make the lowest modes too soft. Only the lowest and the highest modes are listed, and … stands for the rest.", "The remaining notes are on the crystal's structure and ground state.", "The magnetic order is undecided, since the lowest states are too close to rank with confidence."]}, "run_times": {"this_property": ["r²SCAN+rVV10 single point, 481 runs (spin-polarised): from 14 s (31 atoms, 96 k-points) to 4.5 min (248 atoms, 12 k-points) on 16 vCPUs, summing to 7.8 h.", "PBEsol+U single point (31 atoms, 36 k-points, spin-polarised): 6 s on 16 vCPUs (AMD EPYC).", "PBEsol+U relaxation, 3 runs (31 atoms, spin-polarised): from 13 s (32 k-points, 2 steps) to 28 s (36 k-points, 15 steps) on 16 vCPUs (AMD EPYC), summing to 64 s.", "PBEsol+U single point with band energies, 2 runs (31 atoms, 132 k-points, spin-polarised): 22 s (bands at 45 k-points) and 40 s (bands at 142 k-points) on 16 vCPUs (AMD EPYC).", "PBEsol+U DFPT permittivity and Born charges with their ground state (31 atoms, 48 k-points, further k-points of its own for the field's response, spin-polarised): 48 s on 16 vCPUs (AMD EPYC).", "phonopy, phonon spectrum and thermal properties from given force constants (31 atoms): 70 s on 4 vCPUs (Intel Xeon).", "phonopy, phonon density of states from given force constants (31 atoms): 20 s on 4 vCPUs (Intel Xeon).", "phonopy, phonon dispersion from given force constants (31 atoms): 3 s on 4 vCPUs (Intel Xeon).", "Together these used 125 vCPU-hours."]}}